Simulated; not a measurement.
{"formula": "NaCaVO4", "space_group": "Cmcm", "property": "infrared spectrum", "method": {"name": "r²SCAN, from the harmonic vibrations at Γ and the Born charges", "program": "dft", "known_error": "In our tests of r²SCAN on 200 measured infrared and Raman lines of 41 crystals, half of the frequencies were within 1.6% and nine in ten within 7%, soft ones worst, but no intensity was compared with a measurement."}, "notes": ["By symmetry, the optical modes are 6Ag + 5B1g + 2B2g + 5B3g, seen in Raman spectra alone; 6B1u + 7B2u + 5B3u, seen in infrared spectra alone; and 3Au, seen in neither.", "Only a few kinds of bond are examined in naming a mode's motion, so it may also stretch others.", "The lines are at their harmonic, transverse frequencies. Stability away from Γ wasn't calculated. Intensities are areas, averaged over directions and for a mole of the formula as it's written. A relative one has the largest as 100, and is null where symmetry forbids the line. Brackets give the direction of the field that is absorbed. Only the main shares of the kinetic energy are given.", "The remaining notes are on the crystal's structure and ground state.", "In a chromate or an alkali metal's vanadate, the gap in r²SCAN can be too wide, as four were by 15 to 23% in our tests."], "caution": "Some of these results are doubtful; see the notes after them.", "values": {"infrared_active_lines": 18, "strongest_line_cm-1": 754, "its_intensity_km_per_mol": 1130, "total_intensity_km_per_mol": 4532, "highest_polar_longitudinal_frequency_cm-1": 960, "lines": [{"frequency_cm-1": 60, "symmetry": "B3u (∥ a)", "relative_intensity": 10, "raman_active": false, "kinetic_energy": "O 52%, Na 43%"}, {"frequency_cm-1": 77, "symmetry": "B3g", "relative_intensity": null, "raman_active": true, "kinetic_energy": "O 42%, Na 31%, V 27%"}, {"frequency_cm-1": 87, "symmetry": "B1g", "relative_intensity": null, "raman_active": true, "kinetic_energy": "Na 89%"}, {"frequency_cm-1": 124, "symmetry": "Au", "relative_intensity": null, "raman_active": false, "kinetic_energy": "O 74%, Ca 26%", "motion": "turns VO₄ groups"}, {"frequency_cm-1": 129, "symmetry": "B1u (∥ c)", "relative_intensity": 0, "raman_active": false, "kinetic_energy": "Ca 43%, O 42%"}, {"frequency_cm-1": 133, "symmetry": "B3u (∥ a)", "relative_intensity": 0, "raman_active": false, "kinetic_energy": "O 47%, Na 42%"}, {"frequency_cm-1": 149, "symmetry": "B1g", "relative_intensity": null, "raman_active": true, "kinetic_energy": "O 83%", "motion": "turns VO₄ groups"}, {"frequency_cm-1": 161, "symmetry": "Ag", "relative_intensity": null, "raman_active": true, "kinetic_energy": "V 35%, Na 34%, O 31%", "motion": "shifts VO₄ groups"}, {"frequency_cm-1": 175, "symmetry": "B1g", "relative_intensity": null, "raman_active": true, "kinetic_energy": "O 61%, V 36%", "motion": "shifts VO₄ groups"}, {"frequency_cm-1": 188, "symmetry": "Au", "relative_intensity": null, "raman_active": false, "kinetic_energy": "Ca 70%, O 30%"}, {"frequency_cm-1": 198, "symmetry": "Ag", "relative_intensity": null, "raman_active": true, "kinetic_energy": "Na 63%, O 25%"}, {"frequency_cm-1": 198, "symmetry": "B2u (∥ b)", "relative_intensity": 12, "raman_active": false, "kinetic_energy": "Na 81%"}, {"frequency_cm-1": 211, "symmetry": "B1u (∥ c)", "relative_intensity": 2, "raman_active": false, "kinetic_energy": "Ca 84%"}, {"frequency_cm-1": 220, "symmetry": "B2g", "relative_intensity": null, "raman_active": true, "kinetic_energy": "O 100%", "motion": "turns VO₄ groups"}, {"frequency_cm-1": 244, "symmetry": "B3g", "relative_intensity": null, "raman_active": true, "kinetic_energy": "Na 37%, O 33%, V 30%"}, {"frequency_cm-1": 245, "symmetry": "B3u (∥ a)", "relative_intensity": 30, "raman_active": false, "kinetic_energy": "Ca 63%, O 32%"}, {"frequency_cm-1": 252, "symmetry": "B1u (∥ c)", "relative_intensity": 19, "raman_active": false, "kinetic_energy": "Na 60%"}, {"frequency_cm-1": 264, "symmetry": "B2u (∥ b)", "relative_intensity": 23, "raman_active": false, "kinetic_energy": "Ca 77%"}, {"frequency_cm-1": 294, "symmetry": "B2u (∥ b)", "relative_intensity": 0, "raman_active": false, "kinetic_energy": "Ca 94%"}, {"frequency_cm-1": 295, "symmetry": "B1u (∥ c)", "relative_intensity": 5, "raman_active": false, "kinetic_energy": "O 59%, Ca 30%", "motion": "turns VO₄ groups"}, {"frequency_cm-1": 304, "symmetry": "B3g", "relative_intensity": null, "raman_active": true, "kinetic_energy": "O 67%, Na 31%", "motion": "turns VO₄ groups"}, {"frequency_cm-1": 347, "symmetry": "B3u (∥ a)", "relative_intensity": 0, "raman_active": false, "kinetic_energy": "O 70%, V 28%", "motion": "bends VO₄ groups"}, {"frequency_cm-1": 357, "symmetry": "Au", "relative_intensity": null, "raman_active": false, "kinetic_energy": "O 96%", "motion": "bends VO₄ groups"}, {"frequency_cm-1": 362, "symmetry": "B2g", "relative_intensity": null, "raman_active": true, "kinetic_energy": "O 100%", "motion": "bends VO₄ groups"}, {"frequency_cm-1": 365, "symmetry": "Ag", "relative_intensity": null, "raman_active": true, "kinetic_energy": "O 96%", "motion": "bends VO₄ groups"}, {"frequency_cm-1": 378, "symmetry": "B2u (∥ b)", "relative_intensity": 0, "raman_active": false, "kinetic_energy": "O 85%", "motion": "bends VO₄ groups"}, {"frequency_cm-1": 383, "symmetry": "B1g", "relative_intensity": null, "raman_active": true, "kinetic_energy": "O 80%, V 18%", "motion": "bends VO₄ groups"}, {"frequency_cm-1": 396, "symmetry": "B1u (∥ c)", "relative_intensity": 7, "raman_active": false, "kinetic_energy": "O 80%", "motion": "bends VO₄ groups"}, {"frequency_cm-1": 413, "symmetry": "B2u (∥ b)", "relative_intensity": 9, "raman_active": false, "kinetic_energy": "O 86%", "motion": "bends VO₄ groups"}, {"frequency_cm-1": 414, "symmetry": "B3g", "relative_intensity": null, "raman_active": true, "kinetic_energy": "O 91%", "motion": "bends VO₄ groups"}, {"frequency_cm-1": 415, "symmetry": "Ag", "relative_intensity": null, "raman_active": true, "kinetic_energy": "O 82%, V 16%", "motion": "bends VO₄ groups"}, {"frequency_cm-1": 751, "symmetry": "B1g", "relative_intensity": null, "raman_active": true, "kinetic_energy": "O 65%, V 35%", "motion": "stretches V–O antisymmetrically"}, {"frequency_cm-1": 754, "symmetry": "B3u (∥ a)", "relative_intensity": 100, "raman_active": false, "kinetic_energy": "O 64%, V 36%", "motion": "stretches V–O antisymmetrically"}, {"frequency_cm-1": 787, "symmetry": "B2u (∥ b)", "relative_intensity": 60, "raman_active": false, "kinetic_energy": "O 77%, V 23%", "motion": "stretches V–O"}, {"frequency_cm-1": 799, "symmetry": "Ag", "relative_intensity": null, "raman_active": true, "kinetic_energy": "O 75%, V 25%", "motion": "stretches V–O antisymmetrically"}, {"frequency_cm-1": 843, "symmetry": "B1u (∥ c)", "relative_intensity": 89, "raman_active": false, "kinetic_energy": "O 66%, V 34%", "motion": "stretches V–O antisymmetrically"}, {"frequency_cm-1": 891, "symmetry": "Ag", "relative_intensity": null, "raman_active": true, "kinetic_energy": "O 91%", "motion": "stretches V–O"}, {"frequency_cm-1": 900, "symmetry": "B2u (∥ b)", "relative_intensity": 32, "raman_active": false, "kinetic_energy": "O 89%", "motion": "stretches V–O"}, {"frequency_cm-1": 911, "symmetry": "B3g", "relative_intensity": null, "raman_active": true, "kinetic_energy": "O 67%, V 32%", "motion": "stretches V–O antisymmetrically"}]}, "structure": {"cell": {"a": 5.876, "b": 9.262, "c": 7.119}, "sites": [["Na", "4c", 0, 0.3204, 0.25], ["Ca", "4a", 0, 0, 0], ["V", "4c", 0, 0.6472, 0.25], ["O", "8f", 0, 0.2469, 0.5576], ["O", "8g", 0.2396, 0.5367, 0.25]], "relaxed_in": "r²SCAN", "starting_structure": "a calculated one from the Materials Project"}, "ground_state": {"method": "r²SCAN", "program": "dft", "energy_above_hull_meV_per_atom": 13, "magnetic_order": "none"}, "notes_on_the_results": {"notes": ["The second strongest line, at 843 cm⁻¹, is 89% as strong as the strongest, so a small error could make them change places.", "The Born charges, as means over directions and each element's atoms, are 1.11 for Na, 2.73 for Ca, 3.30 for V and −1.78 for O. A line's dipole needn't follow from the mean Born charges, since their principal values run from −3.43 to −0.86 for O.", "The remaining notes are on the crystal's structure and ground state.", "The crystal lies 13 meV per atom above another structure of this formula, one built by analogy with a form of NaCaAsO₄, in space group Pnma."]}, "run_times": {"this_property": ["r²SCAN DFPT Γ-point phonons, permittivity and Born charges with their ground state (14 atoms, 48 k-points, further k-points of its own for the field's response): 24 s on 16 vCPUs (Intel Xeon)."]}}